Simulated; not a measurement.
{"formula": "ZnO", "space_group": "R3m", "property": "elastic stiffness", "method": {"name": "r²SCAN, from the stresses under strains of about 1% with the atoms relaxed, at 0 K", "program": "dft", "known_error": "In our tests of r²SCAN on semiconductors and insulators without moments, the bulk modulus was typically 6% from the measured one (167 crystals), and the shear modulus 4%, mostly too high (57)."}, "notes": ["The constants are the independent ones, in Voigt's notation, with x along a and y in the plane of a and b.", "The first three moduli are a polycrystal's, as Hill's means of Reuss's and Voigt's bounds, and they give the sound speeds and the Debye temperature. The hydrostatic bulk modulus is a single crystal's, in the limit of zero pressure. The minimum conductivity is Cahill's estimate of what vibrations alone would carry in the same solid fully disordered, at high temperature, and isn't the crystal's.", "An elastically stable crystal can still have unstable vibrations.", "The remaining notes are on the crystal's structure and ground state.", "The gap of an oxide of Zn, Cd, In or tetravalent Sn in r²SCAN is often half the real one."], "structure": {"cell": {"a": 3.226, "c": 31.421}, "sites": [["Zn", "3a", 0, 0, 0], ["Zn", "3a", 0, 0, 0.1666], ["Zn", "3a", 0, 0, 0.4167], ["Zn", "3a", 0, 0, 0.5832], ["O", "3a", 0, 0, 0.0629], ["O", "3a", 0, 0, 0.2294], ["O", "3a", 0, 0, 0.4795], ["O", "3a", 0, 0, 0.6461]], "relaxed_in": "r²SCAN", "starting_structure": "a calculated one from the Open Quantum Materials Database"}, "values": {"bulk_modulus_GPa": 150, "shear_modulus_GPa": 41.6, "young_modulus_GPa": 114, "poisson_ratio": 0.37, "elastically_stable": true, "elastic_constants_GPa": {"C11": 213, "C12": 128, "C13": 109, "C33": 231, "C44": 36.6, "C14": -11.4}, "density_g_per_cm3": 5.73, "hydrostatic_bulk_modulus_GPa": 150, "bulk_modulus_bounds_GPa": [150, 150], "shear_modulus_bounds_GPa": [39.2, 43.9], "universal_anisotropy_index": 0.6, "bulk_over_shear_modulus": 3.61, "young_moduli_along_x_y_z_GPa": [118, 118, 162], "linear_compressibilities_along_x_y_z_per_TPa": [2.21, 2.21, 2.24], "longitudinal_sound_speed_km_per_s": 5.99, "transverse_sound_speed_km_per_s": 2.7, "mean_sound_speed_km_per_s": 3.04, "debye_temperature_K": 397, "minimum_lattice_thermal_conductivity_W_per_m_K": 1.2}, "measured": ["Measured on ZnO (wurtzite, P63mc): Debye temperature 416 K (extrapolated to 0 K).", "Measured on ZnO (P63mc): Debye temperature 416 K.", "Measured on ZnO (hexagonal, P63mc): Poisson's ratio 0.358 (293 K, polycrystal average from single-crystal data).", "Measured on ZnO (P63mc): Poisson's ratio 0.358 (single crystal).", "Measured on ZnO (wurtzite, P63mc): Poisson's ratio 0.353 (single crystal, 298 K, Hill average from single-crystal constants, ultrasonic pulse).", "Measured on ZnO (P63mc): Young's modulus 123.6 GPa (single crystal, 298 K).", "Measured on ZnO (P63mc): Young's modulus 127 GPa.", "Measured on ZnO (P63mc): Young's modulus 123 GPa (298 K, isotropic average from single-crystal elastic constants).", "Measured on ZnO (hexagonal, P63mc): bulk modulus 143 GPa (polycrystal, 293 K).", "Measured on ZnO (P63mc): bulk modulus 141.4 GPa.", "Measured on ZnO (wurtzite, P63mc): bulk modulus 143 GPa.", "Measured on ZnO (zincite, P63mc): density 5.6 g/cm³ (synthetic).", "Measured on ZnO (hexagonal, P63mc): density 5.66 g/cm³.", "Measured on ZnO (hexagonal, P63mc): density 5606 kg/m³ (293 K).", "Measured on ZnO (P63mc): longitudinal speed of sound 6.4 km/s (300 K).", "Measured on ZnO (P63mc): longitudinal speed of sound 6.33 km/s.", "Measured on ZnO (P63mc): shear modulus 44.2 GPa.", "Measured on ZnO (wurtzite, P63mc): shear modulus 45 GPa.", "Measured on ZnO (P63mc): shear modulus 44.3 GPa.", "Measured on ZnO (P63mc): transverse speed of sound 3 km/s.", "Measured on ZnO (zincite, P63mc): transverse speed of sound 2.95 km/s.", "Measured on ZnO (P63mc): transverse speed of sound 2.72 km/s."], "ground_state": {"method": "r²SCAN", "program": "dft", "energy_above_hull_meV_per_atom": 0, "magnetic_order": "none"}, "run_times": {"this_property": ["r²SCAN relaxation in a fixed cell for the elastic constants, 4 runs (8 atoms, 196 k-points, 4 steps): 8 to 10 s each on 16 vCPUs (AMD EPYC), summing to 36 s."]}}